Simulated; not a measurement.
{"formula": "Sr2ZnO3", "space_group": "Pnma", "property": "Seebeck coefficient against doping and temperature", "of": {"carriers": "electrons"}, "method": {"name": "Boltzmann equation at a constant relaxation time, on r²SCAN's bands with spin–orbit coupling", "program": "The DFT code and BoltzTraP2 26.3.1", "known_error": "In our only tests with gaps over 1 eV in r²SCAN, on three oxides and TiCoSb, whose gaps reach 2.2 eV, it fell short of all 14 measured coefficients, typically by a third. Our checks add no k-points between the lines that a note describes, so a value can occasionally be off by several times what they show, above all where many bands cross near an edge, as in a supercell."}, "notes": ["Each mass is that of one parabolic band with as many electrons and the same conductivity or Seebeck coefficient.", "The values without an axis are for grains of all orientations side by side.", "While one sign of carrier conducts, the coefficient depends on how the relaxation time changes with energy, and not on its length. The second set of values has scattering in proportion to the density of states, which in doped crystals missed measurements by more, nearly always falling short, and sometimes had the wrong sign.", "The highest power factor is sought among the dopings of 10¹⁷ to 10²¹ per cm³ that give the coefficient the carriers' own sign, and leave the Fermi level within 0.5 eV of the gap.", "Doping only moves the Fermi level in the static crystal's bands, which is crude at 10²¹ per cm³. Phonon drag and polarons are left out, and whether the crystal can be so doped or so heated isn't calculated.", "The remaining notes are on the crystal's structure and ground state.", "The gap in r²SCAN is typically 20 to 30% too narrow, by our tests."], "caution": "Some of these results are doubtful; see the notes after them.", "values": {"net_doping_per_cm3": [1e+18, 1e+19, 1e+20, 1e+21], "seebeck_coefficient_microvolt_per_K": {"300 K": [-358, -172, -49, null], "600 K": [-448, -254, -95, null], "900 K": [-502, -307, -132, null]}, "seebeck_coefficient_with_scattering_by_density_of_states_microvolt_per_K": {"300 K": [-312, -133, -29, null], "600 K": [-399, -208, -60, null], "900 K": [-451, -256, -89, null]}, "seebeck_coefficient_by_axis_microvolt_per_K": {"a": {"300 K": [-358, -172, -49, null], "600 K": [-448, -254, -94, null], "900 K": [-502, -306, -131, null]}, "b": {"300 K": [-358, -172, -50, null], "600 K": [-448, -255, -95, null], "900 K": [-503, -307, -133, null]}, "c": {"300 K": [-357, -172, -49, null], "600 K": [-448, -254, -95, null], "900 K": [-502, -307, -132, null]}}, "conductivity_over_relaxation_time_1e18_per_ohm_m_s": {"300 K": [0.08, 0.79, 7.3, null], "600 K": [0.077, 0.76, 7.2, null], "900 K": [0.074, 0.74, 7.0, null]}, "conductivity_over_relaxation_time_by_axis_1e18_per_ohm_m_s": {"a": {"300 K": [0.076, 0.75, 6.9, null], "600 K": [0.073, 0.73, 6.8, null], "900 K": [0.07, 0.7, 6.6, null]}, "b": {"300 K": [0.089, 0.88, 8.2, null], "600 K": [0.086, 0.85, 8.1, null], "900 K": [0.083, 0.83, 7.9, null]}, "c": {"300 K": [0.074, 0.73, 6.7, null], "600 K": [0.071, 0.71, 6.6, null], "900 K": [0.069, 0.68, 6.5, null]}}, "fermi_level_above_the_conduction_band_bottom_eV": {"300 K": [-0.04, 0.03, 0.21, null], "600 K": [-0.14, -0.01, 0.2, null], "900 K": [-0.26, -0.07, 0.18, null]}, "conductivity_mass_in_electron_masses": {"300 K": [0.35, 0.36, 0.39, null], "600 K": [0.37, 0.37, 0.39, null], "900 K": [0.38, 0.38, 0.4, null]}, "seebeck_mass_in_electron_masses": {"300 K": [0.35, 0.35, 0.36, null], "600 K": [0.35, 0.35, 0.36, null], "900 K": [0.36, 0.36, 0.37, null]}, "highest_power_factor_over_relaxation_time_1e10_W_per_m_K2_s": {"300 K": 2.4, "600 K": 6.7, "900 K": 12}, "doping_at_that_power_factor_per_cm3": {"300 K": 2e+19, "600 K": 5e+19, "900 K": 1e+20}, "seebeck_coefficient_at_that_power_factor_microvolt_per_K": {"300 K": -132, "600 K": -132, "900 K": -135}, "gap_of_these_bands_eV": 3.28}, "structure": {"cell": {"a": 7.222, "b": 3.485, "c": 13.917}, "sites": [["Sr", "4c", 0.0912, 0.25, 0.2175], ["Sr", "4c", 0.2196, 0.25, 0.9514], ["Zn", "4c", 0.1121, 0.25, 0.6248], ["O", "4c", 0.0197, 0.25, 0.4], ["O", "4c", 0.1655, 0.25, 0.7667], ["O", "4c", 0.363, 0.25, 0.5711]], "relaxed_in": "r²SCAN", "starting_structure": "a guess, made by putting other elements into another crystal's structure, and relaxing or resizing it with learned potentials"}, "ground_state": {"method": "r²SCAN", "program": "dft", "energy_above_hull_meV_per_atom": 6, "magnetic_order": "none"}, "notes_on_the_results": {"notes": ["The bands have a gap of 3.28 eV, against a gap of 3.29 eV without spin–orbit coupling.", "The sums count the calculated bands' states within 1.2 eV of the band edges, with BoltzTraP2's limit on the Fermi function's argument (fd._FD_XMAX) set to 60. For the second set, our script finds the mean squared velocity at each energy in bins of 0.005 meV, on up to eight randomly shifted k-meshes.", "BoltzTraP2 interpolated the bands from 378 k-points that symmetry leaves distinct, and misses further points near the edges by about 2 meV. The crystal's lattice planes lie up to 13.9 Å apart, so each k-point near a band edge was put on a line of 16 across the zone, at right angles to those planes. As a check, the sums were repeated with lines of half as many, and with a Fourier series that is smoother from one line to the next, each time with other random shifts. That changes the given tables of Seebeck coefficients and conductivities by 2% or less, with a coefficient's size taken as at least 86 μV/K and at most 500.", "A null Seebeck coefficient at one doping is where the Fermi level would lie over 0.5 eV beyond the gap, which wasn't calculated."]}, "run_times": {"this_property": ["r²SCAN+SOC single point with band energies, 5 runs (24 atoms, 30 k-points): from 32 s (bands at 28 k-points) to 3.8 min (bands at 146 k-points) on 16 vCPUs, summing to 8.3 min.", "BoltzTraP2, band interpolation and Boltzmann transport, 3 runs (24 atoms, 25 bands): from 36 s (205 irreducible k-points) to 67 s (378 irreducible k-points) on 4 vCPUs (AMD EPYC), summing to 2.6 min.", "Together these used 2.4 vCPU-hours."]}}